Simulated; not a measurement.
{"formula": "LaPd2As2", "space_group": "P4/nmm", "property": "orbital make-up of the electronic states", "method": {"name": "r²SCAN, with Löwdin's projections of the states", "program": "our DFT code", "known_error": "In our tests on 61 crystals, our DFT code and VASP agreed within 0.05 eV on a centre and 1 point on a share nine times in ten, but another choice of orbitals often changes a share by 10 to 60% of itself, and typically moves a centre by 0.1 eV, or by 0.3 for an early metal's d and 0.7 for a metal's p."}, "notes": ["Our DFT code projects the states on free atoms' orbitals, made orthogonal by Löwdin's method, and our own script averages over energy, so counts and shares are approximate.", "A shell's centre is the mean energy of the middle 80% of its filled states, over all its element's atoms, and its marks are the means around their 10% and 90% points. Its count includes its share of the bonds, so a formally empty shell has one too.", "Energies are from the Fermi level, and states are counted down to −12 eV, or −17 for La 5d, As 4s and As 4p. A shell may have gaps between its marks, so its centre is a mean and needn't be a level. Weight in a distant band can pull a mark far out, and the centre too.", "Densities of states are of both spins, and are converged to about 5%, except beside narrow peaks and in dips. Those at the Fermi level are averaged over about 0.1 eV, so beside a steep edge they take in its tail.", "The rest of the states lies in shells that aren't named, such as most elements' outer s, or in no orbital, as between the atoms. Most metals' empty p shells aren't projected on, so their neighbours' counts and shares take in part of that weight.", "The d shell of La is wide enough to take in part of the neighbours' states, so its weight in the filled states and at the Fermi level can be too high.", "The f shell of La is empty in the free atom, so its count is mixed in from other states, and its weight in the filled states and at the Fermi level depends much on the projection."], "structure": {"origin_choice": 2, "cell": {"a": 4.472, "c": 9.851}, "sites": [["La", "2c", 0.25, 0.25, 0.2501], ["Pd", "2a", 0.75, 0.25, 0], ["Pd", "2c", 0.25, 0.25, 0.6166], ["As", "2b", 0.75, 0.25, 0.5], ["As", "2c", 0.25, 0.25, 0.8686]], "relaxed_in": "r²SCAN", "starting_structure": "a calculated one from the Alexandria database"}, "values": {"filled_shells": {"La 5d": {"electrons_per_atom": 2.1, "centre_eV": -2.81, "lower_mark_eV": null, "upper_mark_eV": -0.5}, "La 4f": {"electrons_per_atom": 0.2, "centre_eV": -1.97, "lower_mark_eV": -5.2, "upper_mark_eV": -0.3}, "Pd 4d": {"electrons_per_atom": 9.2, "centre_eV": -3.61, "lower_mark_eV": -5.4, "upper_mark_eV": -1.6}, "As 4s": {"electrons_per_atom": 1.6, "centre_eV": -11.49, "lower_mark_eV": -12.6, "upper_mark_eV": -5.3}, "As 4p": {"electrons_per_atom": 3.6, "centre_eV": -3.82, "lower_mark_eV": -6.0, "upper_mark_eV": -0.8}}, "states_at_the_fermi_level_per_eV_per_atom": 0.32, "mean_states_per_eV_per_atom_in_ranges_from_the_fermi_level": {"−1.5 to 0 eV": 0.56, "−0.3 to 0 eV": 0.34, "0 to 0.3 eV": 0.34, "0 to 1.5 eV": 0.35}, "shares_at_the_fermi_level_percent": {"As 4p": 37, "Pd 4d": 31, "La 5d": 19, "La 4f": 5, "As 4s": 3, "the rest": 5}, "states_at_the_fermi_level_per_eV_per_atom_of_its_element": {"La 5d": 0.3, "La 4f": 0.084, "Pd 4d": 0.24, "As 4s": 0.025, "As 4p": 0.3}}, "ground_state": {"method": "r²SCAN", "program": "our DFT code", "energy_above_hull_meV_per_atom": 0, "magnetic_order": "none"}, "notes_on_the_results": {"notes": ["Part of La 5d lies far down, among the s bands, which pull its lower mark down to −8.7 eV, so that isn't given as a value.", "Within 1.5 eV of the Fermi level the density of states, per eV and atom and averaged over about 0.1 eV, is highest (0.73) at −0.70 eV. Within 1.5 eV of the Fermi level it is lowest (0.23) at +1.10 eV."]}, "run_times": {"this_property": ["Our DFT code, r²SCAN single point with density of states (10 atoms, 256 k-points, 1,575-point k-mesh for the density of states): 18 s on 16 vCPUs (AMD EPYC)."]}}